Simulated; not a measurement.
{"formula": "Ca2Rh3PtAs4", "space_group": "P-4m2", "property": "orbital make-up of the electronic states", "method": {"name": "r²SCAN, with Löwdin's projections of the states", "program": "our DFT code", "known_error": "In our tests on 61 crystals, our DFT code and VASP agreed within 0.05 eV on a centre and 1 point on a share nine times in ten, but another choice of orbitals often changes a share by 10 to 60% of itself, and typically moves a centre by 0.1 eV, or by 0.3 for an early metal's d and 0.7 for a metal's p."}, "notes": ["Our DFT code projects the states on free atoms' orbitals, made orthogonal by Löwdin's method, and our own script averages over energy, so counts and shares are approximate.", "A shell's centre is the mean energy of the middle 80% of its filled states, over all its element's atoms, and its marks are the means around their 10% and 90% points. Its count includes its share of the bonds, so a formally empty shell has one too.", "Energies are from the Fermi level, and states are counted down to −12 eV, or −17 for As 4s and As 4p. A shell may have gaps between its marks, so its centre is a mean and needn't be a level. Weight in a distant band can pull a mark far out, and the centre too.", "Densities of states are of both spins, and are converged to about 5%, except beside narrow peaks and in dips. Those at the Fermi level are averaged over about 0.1 eV, so beside a steep edge they take in its tail.", "The rest of the states lies in shells that aren't named, such as most elements' outer s, or in no orbital, as between the atoms. Most metals' empty p shells aren't projected on, so their neighbours' counts and shares take in part of that weight.", "The empty d shell of Ca is projected on for the shares, and not for the counts.", "The d shell of Ca is wide enough to take in part of the neighbours' states, so its weight at the Fermi level can be too high.", "These states are calculated without spin–orbit coupling, which would split Pt 5d.", "The remaining notes are on the crystal's structure and ground state.", "The magnetic orders were compared without spin–orbit coupling, which is strong on Rh, and can change which is lowest."], "caution": "The crystal's structure or ground state is in some doubt; see the notes after the results.", "structure": {"cell": {"a": 4.288, "c": 9.902}, "sites": [["Ca", "2g", 0, 0.5, 0.2567], ["Rh", "1a", 0, 0, 0], ["Rh", "2g", 0, 0.5, 0.6183], ["Pt", "1b", 0.5, 0.5, 0], ["As", "1c", 0.5, 0.5, 0.5], ["As", "1d", 0, 0, 0.5], ["As", "2g", 0, 0.5, 0.8615]], "relaxed_in": "r²SCAN", "starting_structure": "a calculated one from the Alexandria database"}, "values": {"filled_shells": {"Rh 4d": {"electrons_per_atom": 8.4, "centre_eV": -2.93, "lower_mark_eV": -5.4, "upper_mark_eV": -1.0}, "Pt 5d": {"electrons_per_atom": 8.9, "centre_eV": -3.88, "lower_mark_eV": -5.7, "upper_mark_eV": -1.8}, "As 4s": {"electrons_per_atom": 1.7, "centre_eV": -12.0, "lower_mark_eV": -13.1, "upper_mark_eV": -6.2}, "As 4p": {"electrons_per_atom": 3.7, "centre_eV": -4.33, "lower_mark_eV": -6.4, "upper_mark_eV": -0.8}}, "states_at_the_fermi_level_per_eV_per_atom": 0.56, "mean_states_per_eV_per_atom_in_ranges_from_the_fermi_level": {"−1.5 to 0 eV": 0.56, "−0.3 to 0 eV": 0.55, "0 to 0.3 eV": 0.61, "0 to 1.5 eV": 0.39}, "shares_at_the_fermi_level_percent": {"Rh 4d": 41, "As 4p": 28, "Pt 5d": 11, "Ca 3d": 10, "As 4s": 5, "the rest": 6}, "states_at_the_fermi_level_per_eV_per_atom_of_its_element": {"Ca 3d": 0.28, "Rh 4d": 0.75, "Pt 5d": 0.59, "As 4s": 0.068, "As 4p": 0.39}}, "ground_state": {"method": "r²SCAN", "program": "our DFT code", "energy_above_hull_meV_per_atom": 98, "magnetic_order": "ferromagnetic", "kind_of_order_is_decided_in_this_method": false}, "notes_on_the_results": {"notes": ["Within 1.5 eV of the Fermi level the density of states, per eV and atom and averaged over about 0.1 eV, is highest (0.67) at the lower end of that range. Within 1.5 eV of the Fermi level it is lowest (0.24) at +0.90 eV.", "The remaining notes are on the crystal's structure and ground state.", "The magnetic order is undecided, since the lowest states are too close to rank with confidence. DFT often gives a metal weak moments that the real one lacks, so this one's may not be real."]}, "run_times": {"this_property": ["Our DFT code, r²SCAN single point with density of states, 2 runs (10 atoms, 256 k-points, 1,575-point k-mesh for the density of states, spin-polarised): 1.7 min each on 16 vCPUs (Intel Xeon).", "Of these, the runs added for the analysis of the shells (methods run: r²SCAN) used 27 vCPU-minutes.", "Of these, the runs added for the analysis of the Fermi level (methods run: r²SCAN) used 27 vCPU-minutes.", "A calculation may also rest on runs that weren't added for it."]}}